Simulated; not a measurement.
{"property": "formation energy and charge levels of a defect in a 2D semiconductor or insulator", "host": "monolayer MoS₂ (2H)", "formula": "MoS2", "defect": "Nb on a site of S", "symbol": "Nb_S", "series": ["Atoms on a site of S, in monolayer MoS₂, with what is put in changing", "Monolayers with Nb on the site of an anion, with the host changing"], "method": "Plane-wave PAW DFT in our DFT code, on a free-standing monolayer that repeats only in its plane, with no symmetry and no vibrations. r²SCAN+rVV10 made 68 rough relaxations in a cell of 48 sites at one k-point, from different sites, remade bonds, random moves and net spins, and from the lowest neutral shapes among 120 relaxations in the learned potential PET-MAD and in another. r²SCAN+rVV10 relaxed the lowest few at each charge in the main cell of 108 sites at Γ, and HSE06, which has no dispersion here, relaxed the lowest few of those, and each charge's shape at the next. r²SCAN+rVV10 also tried HSE06's lowest. rev-vdW-DF2 relaxed only r²SCAN+rVV10's lowest, or failing that HSE06's. Each of these three functionals has its own lattice, which is held. Forces were brought under 0.025 eV/Å. The charges from −2 to +2 were tried. The screened hybrid is a single point on HSE06's structure. It is r²SCAN with a share of exact exchange that follows the sheet's calculated screening, from 6% at short range to 100% at long range. Spin–orbit coupling is only in the values that name it, which are single points with any moment along the normal. Each listed charge's lowest state in the main cell was tested by our DFT code's search for lower electronic states. A charged cell is corrected to a lone defect by our own form of the dielectric-slab correction (after Komsa and others, Phys. Rev. X 4, 031044), with r²SCAN+rVV10's static polarisabilities and the far atoms' potentials.", "lab_check_and_known_error": "This kind missed its lab check for levels, sites and ionisation energies, and passed it for the type of doping. The levels were measured by tunnelling in Mo and W dichalcogenides on substrates, while these sheets are free, and are themselves uncertain by 0.1 to 0.35 eV. With spin–orbit shifts added, HSE06's one-electron levels missed 21 measured depths by 0.30 eV on average (14% of the gap, against a mark of 10%), mostly by being shallower, and ordered 87% of clearly different pairs rightly. Its charge transition levels missed 12 by 0.29 eV (15%), the screened hybrid's by 0.27 (14%), and both ordered only 55% rightly. HSE06 had the measured type of doping in 24 of 26 cases, and the site, shape or spin in 10 of 14, some of them measured on thicker crystals, and two hosts' ionisation energies missed by 3% on average. Before doubtful measurements were set aside those were 25 of 29, 10 of 15 and, for three hosts, 6%. No formation energy was checked against a measurement. In r²SCAN+rVV10, and mostly in Mo and W dichalcogenides, a cell about twice as large moved formation energies and levels by 0.02 eV on average (under 1% of the mean energy or gap), though a shallow carrier's can move by 0.2. In that functional VASP repeated 49 formation energies to 0.02 eV on average (0.7% of their mean size), and 99 levels to under 0.01 eV (0.3% of the gap). In 59 cases from across this kind, a search with three times the starts found an HSE06 state that was over 0.1 eV lower (4% of a typical gap) at 10 of 195 charges, by up to 0.85 eV, though at none in a Mo or W dichalcogenide.", "definitions": "A defect counts as named while its guests stay near their sites and no other atom leaves its own by most of a bond. Other defects of the same atoms, such as swaps, weren't searched in full. Charge transition levels are thermodynamic, between the lowest shapes and spins found at each charge, and include the weakly screened energy of charging a sheet in vacuum. Of the band gaps, only the screened hybrid's and G₀W₀'s have that energy too, so a level just beyond another method's edge (a negative depth) can be inside a free sheet's gap. The screened hybrid's depths can be a few tenths of an eV too large, as its gap is mostly wider than G₀W₀'s and lacks spin–orbit coupling. A substrate or a dielectric would narrow the gap, and make donors and acceptors shallower. A carrier spreads over the cell if its mean weight on the outer half of the atoms is over 60% of that on all. A charge that is only such a carrier isn't counted, and a method that doesn't hold a charge has no value for its levels. A defect that is positive at mid-gap acts as a donor, and one that is negative as an acceptor, while a neutral one may still be a deep trap. There two charges are given where a level lies within 0.1 eV, and a neutral defect's spread carrier counts as given up. The screening length is 2π times the in-plane polarisability. One-electron levels are Kohn–Sham eigenvalues above that method's valence band, aligned by the far atoms with no charge correction. They're among the ten bands on either side of the last filled one, less those that spread over the cell. Without spin or spin–orbit coupling each holds two electrons. HSE06's solid reservoirs have r²SCAN+rVV10's cells, which are scaled to its own minimum unless they hold layers, chains or molecules. In a limit that is rich in one of the host's elements, the monolayer sets the other's, and no further compound is considered. A method in which the monolayer is unstable against its elements has no such limits. Heights count from the bent sheet, and nearest atoms are in Å from the defect's middle, with z along the normal. Moments are Hirshfeld's. A small v is a vacancy.", "notes": ["In r²SCAN+rVV10 the level to the charge +2 lies well inside the valence band, and isn't listed.", "At the charge -2, HSE06 didn't hold a further electron at the defect."], "host_values": {"lattice_constants_Å": {"HSE06": [3.15], "r²SCAN+rVV10": [3.172], "rev-vdW-DF2": [3.17]}, "bonds_in_HSE06_Å": {"Mo–S": [2.39]}, "band_gap_eV": {"HSE06": 2.22, "screened hybrid": 2.75, "r²SCAN+rVV10": 1.77, "rev-vdW-DF2": 1.73, "r²SCAN+rVV10 with spin–orbit coupling": 1.73, "G₀W₀ from r²SCAN, on HSE06's structure": 2.49}, "valence_band_from_the_vacuum_eV": {"HSE06": -6.38, "screened hybrid": -6.66, "r²SCAN+rVV10": -6.16, "rev-vdW-DF2": -6.16, "r²SCAN+rVV10 with spin–orbit coupling": -6.12}, "static_screening_length_in_r²SCAN+rVV10_Å": 42.2, "formation_energy_eV_per_formula_unit": {"HSE06": -2.92, "r²SCAN+rVV10": -2.78, "rev-vdW-DF2": -2.68}}, "formation_energy_when_neutral_eV": {"from bcc Nb and α-S": {"HSE06": 3.93, "r²SCAN+rVV10": 4.17, "rev-vdW-DF2": 4.25}, "on the two limits": "They are lower bounds, since a guest's own compounds with the host's elements may form first, which can raise them by several eV.", "Mo-rich, with Nb from bcc Nb": {"HSE06": 2.47, "r²SCAN+rVV10": 2.78, "rev-vdW-DF2": 2.92}, "S-rich, with Nb from bcc Nb": {"HSE06": 3.93, "r²SCAN+rVV10": 4.17, "rev-vdW-DF2": 4.25}}, "charge_with_the_Fermi_level_at_mid_gap": {"HSE06": "0", "screened hybrid": "0", "r²SCAN+rVV10": "0", "rev-vdW-DF2": "+1 or 0"}, "charges_stable_within_the_gap": {"HSE06": [1, 0], "screened hybrid": [1, 0, -1]}, "charge_transition_levels": [{"transition": "(+1/0)", "from_the_vacuum_eV": {"HSE06": -5.44, "screened hybrid": -5.44, "r²SCAN+rVV10": -5.43, "rev-vdW-DF2": -5.38, "r²SCAN+rVV10 with spin–orbit coupling": -5.43}, "above_the_valence_band_eV": {"HSE06": 0.94, "screened hybrid": 1.22, "r²SCAN+rVV10": 0.73, "rev-vdW-DF2": 0.78, "r²SCAN+rVV10 with spin–orbit coupling": 0.7}, "below_the_conduction_band_eV": {"HSE06": 1.29, "screened hybrid": 1.53, "r²SCAN+rVV10": 1.04, "rev-vdW-DF2": 0.94, "r²SCAN+rVV10 with spin–orbit coupling": 1.03}}, {"transition": "(0/-1)", "from_the_vacuum_eV": {"HSE06": -4.06, "screened hybrid": -4.08, "r²SCAN+rVV10": -4.16, "rev-vdW-DF2": -4.28, "r²SCAN+rVV10 with spin–orbit coupling": -4.16}, "above_the_valence_band_eV": {"HSE06": 2.31, "screened hybrid": 2.57, "r²SCAN+rVV10": 2.0, "rev-vdW-DF2": 1.88, "r²SCAN+rVV10 with spin–orbit coupling": 1.96}, "below_the_conduction_band_eV": {"HSE06": -0.09, "screened hybrid": 0.18, "r²SCAN+rVV10": -0.23, "rev-vdW-DF2": -0.15, "r²SCAN+rVV10 with spin–orbit coupling": -0.23}}], "agreement_of_the_methods": "HSE06, r²SCAN+rVV10 and rev-vdW-DF2 agree on the sign of the formation energy from the elements, and span 0.32 eV, or 8% of the largest. HSE06, screened hybrid, r²SCAN+rVV10 and rev-vdW-DF2 agree on its charge at mid-gap, though a level lies close to there. From the vacuum, the 4 functionals' (+1/0) levels span 0.06 eV, or 3% of HSE06's gap. From the vacuum, the 4 functionals' (0/-1) levels span 0.22 eV, or 10% of HSE06's gap.", "states": [{"charge": 1, "method": "HSE06", "net_spin_μB": 0, "structure": "One Nb lies 0.26 Å outwards and 0.55 Å sideways from a site of S, with 4 Mo at 2.55 (×2), 2.89 and 3.56 Å and 4 S at 2.57 (×2) and 3.08 (×2) Å.", "Bader_charges_e": ["Nb +1.07"], "one_electron_levels_in_the_gap_eV": {"HSE06": ["1.82: empty, 40% on Mo, 33% on Nb, 27% on S", "1.90: empty, 56% on Nb, 25% on Mo, 19% on S", "2.09: empty, 69% on Mo, 23% on S, 8% on Nb"], "r²SCAN+rVV10 with spin–orbit coupling": ["1.25 (×2): empty", "1.31 (×2): empty", "1.59 (×2): empty"]}, "charge_correction_eV": 0.84, "nearest_atoms": ["Nb 0.00 0.00 1.69", "Mo -1.95 1.13 -0.12", "Mo -0.46 -1.56 -0.27", "Mo 1.12 1.17 -0.27", "S 2.55 0.26 1.49", "S 1.05 -2.34 1.49", "S 1.03 2.89 1.41", "S -1.99 -2.34 1.41", "S -1.97 2.91 1.48", "S -3.51 0.25 1.48", "S -0.47 0.27 -1.80", "Mo 2.67 -1.54 -0.10"]}, {"charge": 0, "method": "HSE06", "net_spin_μB": 1, "structure": "One Nb lies 0.35 Å outwards and 0.42 Å sideways from a site of S, with 4 Mo at 2.62 (×2), 2.89 and 3.75 Å and 4 S at 2.67 (×2) and 3.06 (×2) Å.", "largest_moments_μB": ["Nb 1.01", "Mo -0.11", "Mo -0.11", "Mo 0.10", "Mo -0.08"], "Bader_charges_e": ["Nb +0.99"], "one_electron_levels_in_the_gap_eV": {"HSE06": ["0.23: up, filled, 59% on Mo, 25% on S, 16% on Nb", "0.74: up, filled, 62% on Nb, 20% on Mo, 18% on S", "0.32: down, filled, 57% on Mo, 26% on S, 18% on Nb"], "r²SCAN+rVV10 with spin–orbit coupling": ["0.21: filled", "0.29: filled", "0.91: filled", "1.68: empty"]}, "nearest_atoms": ["Nb 0.00 0.00 1.78", "Mo 1.87 1.08 -0.14", "Mo 0.33 -1.60 -0.26", "Mo -1.22 1.09 -0.25", "S -1.17 -2.38 1.45", "S -2.65 0.18 1.45", "S 1.87 -2.40 1.42", "S -1.14 2.83 1.42", "S 3.40 0.20 1.47", "S 1.87 2.85 1.47", "S 0.36 0.21 -1.78"]}, {"charge": -1, "method": "HSE06", "net_spin_μB": 2, "structure": "One Nb lies 0.40 Å outwards and 0.31 Å sideways from a site of S, with 3 Mo at 2.59 and 2.81 (×2) Å and 4 S at 2.76 (×2) and 3.09 (×2) Å.", "largest_moments_μB": ["Nb 1.70", "Mo -0.18", "Mo -0.14", "Mo -0.14", "Mo 0.12", "Mo 0.12", "Mo 0.08"], "Bader_charges_e": ["Nb +0.90"], "one_electron_levels_in_the_gap_eV": {"HSE06": ["0.19: up, filled, 63% on Mo, 25% on S, 12% on Nb", "0.45: up, filled, 52% on Mo, 26% on Nb, 23% on S", "1.31: up, filled, 59% on Nb, 22% on Mo, 20% on S", "1.47: up, filled, 54% on Nb, 25% on Mo, 21% on S", "0.33: down, filled, 56% on Mo, 25% on S, 18% on Nb", "0.61: down, filled, 57% on Mo, 25% on S, 19% on Nb"], "r²SCAN+rVV10 with spin–orbit coupling": ["0.11: filled", "0.26: filled", "0.42: filled", "0.53: filled", "1.30: filled", "1.44: filled"]}, "charge_correction_eV": 0.68, "nearest_atoms": ["Nb 0.00 0.00 1.83", "Mo -1.57 1.18 -0.19", "Mo 1.57 1.18 -0.19", "Mo 0.00 -1.51 -0.27", "S 1.53 -2.26 1.42", "S -1.53 -2.26 1.42", "S 1.52 2.92 1.45", "S -1.52 2.92 1.45", "S -3.05 0.30 1.44", "S 3.05 0.30 1.44", "S 0.00 0.32 -1.77"]}], "run_times": ["r²SCAN+rVV10 single point in our DFT code (48 atoms): 16 s on 4 vCPUs (AMD EPYC).", "r²SCAN+rVV10 rough relaxations of the search, up to eight in turn, in our DFT code, 18 runs (48 atoms): 34 to 3,352 s each on 4 vCPUs (AMD EPYC, Intel Xeon).", "relaxations with a learned potential, and not DFT (48 atoms): 12 s on one shared H100.", "relaxations with the learned potential PET-MAD, and not DFT (48 atoms): 159 s on 16 vCPUs (AMD EPYC).", "r²SCAN+rVV10 single point in our DFT code, 5 runs (108 atoms): 25 to 122 s each on 16 vCPUs (AMD EPYC, Intel Xeon).", "r²SCAN+rVV10 relaxation in our DFT code, 8 runs (108 atoms): 43 to 451 s each on 16 vCPUs (AMD EPYC, Intel Xeon).", "HSE06 single point in our DFT code (108 atoms): 13 s on one H200.", "HSE06 relaxation in our DFT code, 8 runs (108 atoms): 11 to 28 s each on one H100.", "HSE06 search for a lower electronic state in our DFT code, 3 runs (108 atoms): 35 to 36 s each on one H100.", "r²SCAN+rVV10 search for a lower electronic state in our DFT code, 4 runs (108 atoms): 175 to 1,217 s each on 16 vCPUs (AMD EPYC, Intel Xeon).", "screened hybrid single point in our DFT code (108 atoms): 22 s on one H200.", "screened hybrid single point with a search for a lower electronic state in our DFT code, 3 runs (108 atoms): 40 to 82 s each on one H100.", "rev-vdW-DF2 single point in our DFT code (108 atoms): 21 s on 16 vCPUs (AMD EPYC).", "rev-vdW-DF2 relaxation with a search for a lower electronic state in our DFT code, 3 runs (108 atoms): 56 to 608 s each on 16 vCPUs (AMD EPYC, Intel Xeon).", "r²SCAN+rVV10 spin–orbit single point in our DFT code (108 atoms): 10 s on one H200.", "r²SCAN+rVV10 spin–orbit single point with a search for a lower electronic state in our DFT code, 3 runs (108 atoms): 23 to 28 s each on one H100."]}